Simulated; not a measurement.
{"material": "amorphous Si₃₀Ge₁₉S₃₇Te₁₄", "nominal_atomic_percent": {"Ge": 19.0, "S": 37.0, "Si": 30.0, "Te": 14.0}, "how_its_cells_were_made": "A learned potential (a NEP) cooled 6 melts of about 100 atoms (starting temperature 1200 K) at 0.7 K/ps, under 0.3 GPa, and another, PET-MAD, annealed them. VASP, in r²SCAN+rVV10 without spin, then relaxed each glass's atoms and volume at 0 K. The melts were cooled under a load, which was chosen to bring six trial glasses near their measured densities. So fast a quench leaves more disorder than a real glass has, and the composition may really crystallise or unmix.", "cell": "Number 3 of 6. One cell's values scatter about the glass's.", "atoms_in_the_cell": {"Ge": 19, "S": 37, "Si": 30, "Te": 14}, "structure": {"method": "A learned potential's quench, last relaxed in r²SCAN+rVV10 by our DFT code.", "cubic_cell_side_angstrom": 13.86, "positions_angstrom": {"Ge": [[9.09, 5.44, 5.35], [6.74, 12.09, 7.02], [12.05, 0.41, 4.32], [5.33, 0.65, 13.31], [5.69, 6.27, 7.29], [1.65, 5.31, 10.8], [5.59, 11.83, 4.69], [6.54, 5.87, 13.5], [8.34, 12.51, 5.35], [11.48, 6.75, 3.42], [12.25, 4.65, 5.09], [11.69, 2.87, 1.17], [6.63, 4.26, 1.59], [6.65, 9.87, 8.37], [9.55, 0.63, 4.34], [4.55, 7.33, 13.36], [4.12, 4.36, 1.67], [10.32, 0.44, 10.78], [0.67, 4.86, 13.12]], "S": [[6.65, 5.08, 11.38], [4.57, 3.55, 6.92], [2.68, 12.03, 12.5], [0.59, 12.39, 6.27], [10.95, 9.21, 11.98], [9.5, 5.79, 2.41], [8.74, 11.32, 10.02], [9.1, 8.56, 5.49], [13.06, 11.91, 13.41], [2.98, 10.66, 8.02], [10.54, 12.42, 1.97], [2.87, 7.18, 7.71], [2.01, 0.85, 10.84], [10.73, 0.26, 8.44], [1.61, 3.89, 8.95], [4.42, 3.01, 10.73], [6.1, 1.75, 4.32], [5.15, 13.02, 9.94], [3.24, 3.75, 3.7], [10.59, 8.73, 8.6], [0.59, 9.26, 12.16], [8.34, 7.32, 13.28], [5.64, 8.68, 6.44], [12.33, 11.36, 10.01], [3.39, 0.17, 2.65], [1.99, 10.47, 1.41], [5.93, 9.96, 11.57], [13.03, 10.73, 3.55], [7.21, 1.77, 8.67], [3.0, 0.66, 5.83], [11.24, 3.77, 9.0], [9.78, 4.1, 12.19], [2.48, 9.47, 5.04], [8.63, 11.0, 13.58], [13.65, 9.22, 7.28], [11.16, 11.29, 6.44], [7.79, 8.88, 2.55]], "Si": [[12.67, 12.09, 5.16], [3.5, 1.71, 12.14], [9.01, 7.56, 1.38], [10.56, 10.17, 10.13], [6.57, 13.55, 11.5], [1.09, 10.93, 13.39], [5.88, 0.19, 8.2], [7.49, 11.39, 11.82], [7.77, 3.33, 11.87], [8.03, 1.32, 10.61], [5.29, 9.63, 13.6], [2.87, 2.26, 9.45], [0.69, 7.28, 7.58], [10.94, 2.79, 10.95], [8.67, 8.62, 7.63], [3.71, 11.26, 0.35], [9.71, 10.56, 5.02], [10.99, 2.15, 7.64], [12.7, 10.43, 11.89], [1.37, 10.44, 6.61], [5.0, 3.52, 4.84], [8.67, 13.53, 2.26], [10.96, 10.6, 3.01], [3.57, 8.99, 6.82], [6.7, 12.23, 2.54], [4.82, 13.1, 1.35], [7.1, 10.35, 1.11], [4.04, 1.51, 7.48], [6.89, 2.44, 0.0], [4.59, 0.18, 4.44]], "Te": [[3.6, 7.21, 10.92], [13.22, 4.85, 2.47], [2.29, 2.88, 0.24], [9.01, 1.04, 0.21], [13.51, 6.71, 9.79], [13.39, 0.99, 2.22], [11.34, 8.68, 1.36], [13.03, 2.63, 12.53], [3.04, 6.73, 1.5], [9.0, 2.66, 5.98], [6.32, 5.68, 4.64], [13.05, 2.14, 6.1], [0.68, 5.86, 5.53], [8.34, 6.11, 8.05]]}}, "density": {"method": "The volume that VASP's r²SCAN+rVV10 gave after the learned potential's quench.", "known_error": "It was about 4% under the measured density in 32 chalcogenide glasses and films.", "g_per_cm3": 3.24}, "thermal_conductivity": {"method": "Calculated by the harmonic theory of Allen and Feldman, in r²SCAN+rVV10 without spin, by our plane-wave PAW DFT code. That relaxed the cell's atoms again at its volume, to 0.003 eV/Å, and found its force constants by perturbation theory, at 300 eV and Γ. They were interpolated to 4×4×4 wavevectors, with the long-ranged forces of the Born charges. A mode's diffusivity sums its couplings to the others by the heat flux, and we gave that sum's delta function a Gaussian's standard deviation of 0.61 meV, which is four spacings of the lower half of the modes. The modes have Bose–Einstein statistics, and the structure is frozen at every temperature. Anharmonicity, the long free paths of sound waves, any electrons' heat and a film's interfaces are left out.", "known_error": "It usually reads low, and it failed its check on changes. For about 35 chalcogenide glasses and films at room temperature, it gave a median of about 0.75 of the measured value, and 0.6 to 1.15 for eight in ten. Most bulk selenides read about 0.7, as did Ge₂Sb₂Te₅, the best-measured film, while one laboratory's films and two Te-rich glasses mostly read high. It followed the changes among bulk Ge–Ga–Se glasses, but among like tellurides it did worse than assuming none. Other temperatures are unchecked, and many such glasses soften or crystallise below 600 K.", "at_300_k_w_per_m_k": 0.217, "along_x_y_and_z_at_300_k_w_per_m_k": [0.227, 0.192, 0.232], "by_temperature_w_per_m_k": {"100 K": 0.173, "150 K": 0.195, "200 K": 0.206, "250 K": 0.213, "300 K": 0.217, "400 K": 0.222, "500 K": 0.224, "600 K": 0.226}}, "dielectric_response": {"method": "Perturbation theory in r²SCAN+rVV10 by our DFT code, on one shifted k-point, with the ions' part from the harmonic modes at Γ. One soft mode can dominate that part in a cell.", "known_error": "These weren't checked against measurements, and defect levels in a quenched cell's gap can inflate them. In 99 chalcogenide cells the electronic constant was a median 6% above that of a method in VASP, and the static one 9%. In this cell, the program warned that the k-points may be too few for this response.", "electronic_dielectric_constant": 7.77, "static_dielectric_constant": 10.5, "mean_born_charges_e": {"Ge": 1.05, "S": -1.68, "Si": 1.94, "Te": -1.15}}, "run_times": ["r²SCAN+rVV10 relaxation, perturbation theory with a field and Allen–Feldman sums in our DFT code (100 atoms): 484 s on 16 vCPUs (AMD EPYC)."]}